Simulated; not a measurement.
{"formula": "PbB2O3F2", "space_group": "P31m", "property": "effective masses", "method": {"name": "r²SCAN without spin–orbit coupling or phonons, as the bare bands' conductivity masses, averaged over each edge's carriers at 300 K", "program": "The DFT code and BoltzTraP2 26.3.1", "known_error": "Without spin–orbit coupling, masses in compounds of Tl, Pb, Bi, Po or At can be far off, and in our tests on two lead chalcogenides were about four times the measured ones or more."}, "notes": ["A carrier's mass is the harmonic mean over directions.", "The distance to the next band is the least at one k-point, among the states within 0.1 eV of the edge.", "Spin–orbit coupling on its heavy atoms can change the masses markedly.", "Coordinates of k are in the reciprocal axes of the conventional cell.", "The remaining notes are on the crystal's structure and ground state.", "The gap in r²SCAN is typically 20 to 30% too narrow, by our tests.", "With spin–orbit coupling a gap in r²SCAN is usually too narrow, so it needn't be nearer the real one than the gap without."], "values": {"electron_mass_mₑ": 1.1, "electron_masses_by_direction_mₑ": {"in the ab plane": 1.2, "along c": 0.93}, "electron_density_of_states_mass_mₑ": 2.2, "effective_density_of_conduction_states_at_300_K_per_cm3": 8.1e+19, "conduction_bottom_at": "M", "distance_to_the_next_conduction_band_eV": 1.19, "hole_mass_mₑ": 2.5, "hole_masses_by_direction_mₑ": {"in the ab plane": 3.5, "along c": 1.6}, "hole_density_of_states_mass_mₑ": 5.6, "effective_density_of_valence_states_at_300_K_per_cm3": 3.3e+20, "valence_top_at": "near k = (0.67, −0.33, 0.15)", "distance_to_the_next_valence_band_eV": 0.31}, "structure": {"cell": {"a": 4.527, "c": 4.716}, "sites": [["Pb", "1a", 0, 0, 0], ["B", "2b", "1/3", "2/3", 0.4364], ["O", "3c", 0.3998, 0, 0.3381], ["F", "2b", "1/3", "2/3", 0.7451]], "relaxed_in": "r²SCAN", "starting_structure": "a calculated one from the Open Quantum Materials Database"}, "ground_state": {"method": "r²SCAN", "program": "dft", "energy_above_hull_meV_per_atom": 0, "magnetic_order": "none"}, "run_times": {"this_property": ["r²SCAN single point with band energies, 6 runs (8 atoms, 5×5×5 k-mesh): from 6 s (bands at 1 k-point) to 16 s (bands at 320 k-points) on 4 vCPUs (AMD EPYC), summing to 70 s.", "BoltzTraP2, band interpolation and Boltzmann transport (8 atoms, 4 bands, 455 irreducible k-points): 11 s on 4 vCPUs (AMD EPYC).", "Together these used 5.4 vCPU-minutes."]}}